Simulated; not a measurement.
{"formula": "GdFe(CN)6·4H2O", "space_group": "Cmcm", "property": "band gap", "method": {"name": "HSE06, without phonons or spin–orbit coupling", "program": "dft", "known_error": "In our tests on 44 magnetic insulators of 3d metals, HSE06 missed the measured gap, mostly an edge of absorption, by 0.7 eV on average, and was usually too wide."}, "notes": ["The least direct gap is taken within one spin.", "Excitations within a partly filled d shell can absorb light far below this gap.", "HSE06 with spin–orbit coupling isn't set up here for magnets.", "Coordinates of k are in the reciprocal axes of the conventional cell.", "The remaining notes are on the crystal's structure and ground state.", "r²SCAN+rVV10 can choose the wrong magnetic order, or give one to a crystal that really has none."], "caution": "The crystal's structure or ground state is in some doubt; see the notes after the results.", "values": {"band_gap_eV": 2.78, "gap_type": "indirect", "valence_top_at": "zone-boundary point k = (0, 1, 0)", "conduction_bottom_at": "Γ", "least_direct_gap_eV": 2.85, "least_direct_gap_at": "zone-boundary point k = (0, 1, 0)", "band_gap_with_spin_orbit_eV": null}, "structure": {"cell": {"a": 7.389, "b": 12.643, "c": 13.378}, "sites": [["Gd", "4c", 0, 0.3209, 0.25], ["Fe", "4a", 0, 0, 0], ["C", "8f", 0, 0.1386, 0.0538], ["C", "16h", 0.1853, 0.0456, 0.5887], ["O", "8f", 0, 0.3471, 0.6028], ["O", "8g", 0.245, 0.7081, 0.25], ["N", "8f", 0, 0.2232, 0.088], ["N", "16h", 0.1995, 0.4253, 0.1409], ["H", "8f", 0, 0.3159, 0.5362], ["H", "8f", 0, 0.423, 0.5938], ["H", "16h", 0.1719, 0.3091, 0.6912]], "relaxed_in": "r²SCAN+rVV10", "starting_structure": "a measured one from the Crystallography Open Database"}, "ground_state": {"method": "r²SCAN+rVV10", "program": "dft", "energy_above_hull_meV_per_atom": 260, "band_gap_eV": 0.68, "magnetic_order": "ferrimagnetic", "kind_of_order_is_decided_in_this_method": false}, "notes_on_the_results": {"notes": ["Both edges belong to the majority spin.", "The remaining notes are on the crystal's structure and ground state.", "The magnetic order is undecided, since the lowest states are too close to rank with confidence.", "The gap depends on the order: in r²SCAN+rVV10 and on the same k-points, another state, with opposed spins and no net moment, has a gap that is 0.11 eV wider."]}, "run_times": {"this_property": ["HSE06 single point with band energies (52 atoms, 18 k-points, bands at 4 k-points, spin-polarised): 84 s on 32 vCPUs (AMD EPYC)."]}}